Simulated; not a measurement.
{"formula": "La2RhPtSi4", "space_group": "Amm2", "property": "magnetic moments under pressure", "method": {"name": "r²SCAN, from cells of slightly less and more volume with the shape and atoms relaxed, at 0 K", "program": "dft", "known_error": "In our tests of r²SCAN on three strongly magnetic metals, the net moment's fall with pressure was within 12% of the measured one in two of them, but three times too small in YFe₂, and in 29 crystals whose d ln m/d ln V was 1 or more, another meta-GGA found no magnetic order in half, and typically differed by a factor of two in the rest."}, "notes": ["The values leave out spin–orbit coupling.", "The remaining notes are on the crystal's structure and ground state.", "The magnetic orders were compared without spin–orbit coupling, which is strong on Rh, and can change which is lowest."], "caution": "Some of these results are doubtful; see the notes after them.", "values": {"log_moment_slope_with_log_volume": null, "hydrostatic_bulk_modulus_GPa": 115}, "structure": {"cell": {"a": 4.165, "b": 4.268, "c": 17.27}, "sites": [["La", "2a", 0, 0, 0], ["La", "2b", 0.5, 0, 0.2017], ["Rh", "2a", 0, 0, 0.3497], ["Pt", "2b", 0.5, 0, 0.8521], ["Si", "2a", 0, 0, 0.6365], ["Si", "2a", 0, 0, 0.779], ["Si", "2b", 0.5, 0, 0.4221], ["Si", "2b", 0.5, 0, 0.5647]], "relaxed_in": "r²SCAN", "starting_structure": "a calculated one from the Open Quantum Materials Database"}, "ground_state": {"method": "r²SCAN", "program": "dft", "energy_above_hull_meV_per_atom": 85, "magnetic_order": "ferromagnetic", "kind_of_order_is_decided_in_this_method": false}, "notes_on_the_results": {"notes": ["With 2% less and more volume (steps of 0.02 in ln V), and the shape and atoms relaxed, in the same magnetic order, the pressure changes by +2.40 and −2.20 GPa, which is a bulk modulus of 115 GPa. Each 1% of volume changes a by 0.36%, b by 0.38% and c by 0.26%.", "The integral of the spin density's size, which is 0.09 μB per atom, changes by −5.35% when squeezed and by +2.70% when stretched. Those make no single slope, as where the spin state changes. The squeezed side alone gives a d ln m/d ln V of 2.67 and the stretched side 1.35, and neither counts as a result.", "Its elastic constants didn't settle whether the structure is mechanically stable, and these results are for it with its symmetry kept.", "The remaining notes are on the crystal's structure and ground state.", "The magnetic order is undecided, since the lowest states are too close to rank with confidence. DFT often gives a metal weak moments that the real one lacks, so this one's may not be real."]}, "run_times": {"this_property": ["r²SCAN relaxation in a fixed cell, 8 runs (8 atoms, 540 k-points, spin-polarised): from 24 s (3 steps) to 49 s (4 steps) on 16 vCPUs, summing to 4.5 min."]}}